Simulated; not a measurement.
{"reaction": "MoO2Cl2 + H2 → MoO2HCl + HCl", "what": "Exchange of Cl in dichlorodioxomolybdenum with H2, in the gas", "about": "Each species is calculated as one uncharged molecule in vacuum, in its lowest form found, whatever its form in a real solid, liquid or vapour. Molecules are chosen to fill series, and some have never been made.", "series": ["Exchange of X in MoO2X2 with H2, in the gas", "Exchange of Cl in MoO2Cl2 with a co-reactant, in the gas"], "method": {"program": "The DFT code, in Gaussian basis sets, with all electrons and scalar relativity (X2C).", "structures": "Shapes, conformers and spins were searched with the learned potential OrbMol-v2. The lowest few of each spin were then relaxed in PBE0-D3(BJ), which also gave the harmonic vibrations. That used x2c-TZVPPall on C and H, and the energies' basis on other atoms.", "energies": "Single points on those structures, each with a search for lower electronic states, in x2c-TZVPPall (quadruple zeta from K on) with added diffuse functions, and with no counterpoise correction. Open shells are unrestricted, and so is a singlet where that lowers it. Each species has the spin that is lowest in ωB97M-V, which is the main method. ωB97M(2) is a double hybrid.", "CCSD(T)": "On restricted Hartree–Fock orbitals, in x2c-TZVPPall, plus MP2's change on going to x2c-QZVPPall with added diffuse functions. Hf to Hg instead have cc-pwCVTZ-PP and cc-pwCVQZ-PP, with core potentials. The valence is correlated, with any shells just under it, and the rest is frozen. It isn't extrapolated to a complete basis.", "thermal_terms": "An ideal gas at 1 bar, of rigid rotors with PBE0-D3(BJ)'s unscaled harmonic vibrations. The entropy of modes under about 100 cm⁻¹ is damped by Grimme's formula. Only one conformer counts, so entropies and free energies of floppy molecules are rough. All the methods share these terms, and the spin–orbit shift.", "charges_and_bond_orders": "Intrinsic charges and spin populations come from the DFT code's own form of intrinsic atomic orbitals, and bond orders are Wiberg–Mayer indices in similar orbitals.", "spin_orbit_coupling": "Its shift is that of self-consistent two-component PBE0, in a triple-zeta basis with spin–orbit core potentials on heavy atoms. A light degenerate radical has its first-order lowering instead, and a free F, Cl or Br atom has its hydride's shift plus that lowering (an atom's from the DFT code's built-in PBE atom)."}, "check_against_measurements": "This reaction counts as unchecked, as the check had too few cases like it. On 30 measured exchange enthalpies (nearly all the mean, per ligand, of replacing all of a centre's halides, methyls or hydrides with HF or water), ωB97M-V is off by a mean of 5 kJ/mol (11%), and passes the marks that were set beforehand.", "check_of_the_search": "Of 139 random reactions that were searched again, with 2.5 times the effort and other random starts, 0 of 263 species and 2 of 32 saddles came out over 4 kJ/mol lower. The largest fall in a barrier was 41 kJ/mol (13%). The reaction enthalpies moved by a mean of 0.1 kJ/mol (0.04%). That leaves out 1 whose repeat hadn't ended.", "products_less_reactants": {"enthalpy_at_298_K_kJ_per_mol": {"ωB97M-V": 112.6, "PBE0-D3(BJ)": 120.6, "r²SCAN-D4": 135.4, "ωB97M(2)": 122.6, "CCSD(T)": 115.7}, "agreement": "The 5 values agree on its sign. They span 23 kJ/mol, or 20% of ωB97M-V's.", "its_parts_kJ_per_mol": {"ωB97M-V electronic energy": 109.9, "spin–orbit shift": 0.0, "PBE0-D3(BJ) zero-point energy": 5.7, "heating to 298 K": -3.0}, "PBE0-D3(BJ)_entropy_at_298_K_J_per_mol_K": 33, "ωB97M-V_Gibbs_energy_at_1_bar_kJ_per_mol": {"298 K": 103, "500 K": 96, "700 K": 91}, "D3(BJ)_dispersion's_part_of_PBE0's_value_kJ_per_mol": 4.3}, "barrier": {"path": "One step, in the reactant's spin, in which one molecule of the co-reactant binds to the centre, and passes a hydrogen to the leaving ligand's donor atom. No other mechanism was searched, and one may be faster.", "search": "It's the lowest found in 16 tries with the learned potential OrbMol-v2, refined in PBE0-D3(BJ). It was followed downhill to both sides in PBE0-D3(BJ) too.", "check_against_measurements": "This kind of step is unchecked, as the check had no such case. A check on 9 measured activation energies (of β-hydride elimination from alkyls of B, Al and Ga, and of the decay of SiH4, Si2H6 and GeH4) missed its marks, as only 5 gave a saddle in PBE0. With ωB97M-V added for such saddles, 9 of the same cases give one, and ωB97M-V is off by a mean of 10 kJ/mol (6.3%), and most on Si2H6, whose saddle lies under its products. Its changes between like molecules are 83% off, and too few are clear for a verdict.", "from_the_separate_reactants_to_the_saddle_without_tunnelling": {"enthalpy_at_298_K_kJ_per_mol": {"ωB97M-V": 146.7, "PBE0-D3(BJ)": 137.2, "r²SCAN-D4": 144.2, "ωB97M(2)": 148.8, "CCSD(T)": 145.6}, "agreement": "The 5 values agree on its sign. They span 12 kJ/mol, or 8% of ωB97M-V's.", "its_parts_kJ_per_mol": {"ωB97M-V electronic energy": 146.5, "spin–orbit shift": 0.0, "PBE0-D3(BJ) zero-point energy": 6.9, "heating to 298 K": -6.7}, "PBE0-D3(BJ)_entropy_at_298_K_J_per_mol_K": -108, "ωB97M-V_Gibbs_energy_at_1_bar_kJ_per_mol": {"298 K": 179, "500 K": 202, "700 K": 227}, "D3(BJ)_dispersion's_part_of_PBE0's_value_kJ_per_mol": -4.7}, "saddle_in_PBE0-D3(BJ)": {"imaginary_wavenumber_cm⁻¹": 275, "breaking": [{"bond": "H–H", "length_Å": 1.22, "order": 0.21}, {"bond": "Mo–Cl", "length_Å": 2.722, "order": 0.3}], "forming": [{"bond": "Cl–H", "length_Å": 1.396, "order": 0.65}, {"bond": "Mo–H", "length_Å": 1.787, "order": 0.51}], "moving_hydrogen's_intrinsic_charge_e": 0.2, "centre's_intrinsic_charge_e": 1.5, "atoms_Å": "Mo 0.000 0.000 0.000; O -0.168 -0.885 -1.396; O -1.256 1.086 0.072; Cl 1.413 -0.845 2.167; Cl 1.901 1.237 -0.251; H -0.808 -1.213 1.034; H 0.135 -1.274 1.805"}}, "rates": {"method": "Transition-state theory for this one path, with no tunnelling or recrossing, for a free precursor molecule in 100 Pa of the co-reactant. It's capped where the step or its reverse would outrun the collisions of hard spheres 5 Å across. It's the forward rate alone, in the high-pressure limit, so a small molecule at a reactor's pressure can be far slower, and a surface far faster. The rates aren't checked against measurements, and an error of 10 kJ/mol changes one 8-fold at 300 °C. The methods share their entropies, whose error can be tenfold too, and isn't in the spread.", "200 °C": {"log10_of_the_rate_per_s": {"ωB97M-V": -12.0, "PBE0-D3(BJ)": -10.9, "r²SCAN-D4": -11.7, "ωB97M(2)": -12.2, "CCSD(T)": -11.9}, "spread_across_methods_in_powers_of_ten": 1.3, "in_ωB97M-V": {"set_by": "the saddle", "ΔH_kJ_per_mol": 144, "log10_of_the_prefactor_of_exp(−ΔH/RT)_per_s": 3.9}}, "300 °C": {"log10_of_the_rate_per_s": {"ωB97M-V": -9.2, "PBE0-D3(BJ)": -8.3, "r²SCAN-D4": -8.9, "ωB97M(2)": -9.3, "CCSD(T)": -9.1}, "spread_across_methods_in_powers_of_ten": 1.1, "in_ωB97M-V": {"set_by": "the saddle", "ΔH_kJ_per_mol": 143, "log10_of_the_prefactor_of_exp(−ΔH/RT)_per_s": 3.9}}, "400 °C": {"log10_of_the_rate_per_s": {"ωB97M-V": -7.2, "PBE0-D3(BJ)": -6.4, "r²SCAN-D4": -7.0, "ωB97M(2)": -7.3, "CCSD(T)": -7.1}, "spread_across_methods_in_powers_of_ten": 0.9, "in_ωB97M-V": {"set_by": "the saddle", "ΔH_kJ_per_mol": 143, "log10_of_the_prefactor_of_exp(−ΔH/RT)_per_s": 3.9}}}, "species": [{"species": "MoO2Cl2", "name": "dichlorodioxomolybdenum", "formula": "Cl2MoO2", "spin": "singlet", "starts_relaxed": {"by the learned potential": 16, "by DFT, until clearly higher": 3}, "in_PBE0-D3(BJ)": {"bonds_to_the_centre": [{"ligand": "O", "count": 2, "distances_Å": {"Mo–O": 1.66}, "bond_order": 1.88, "relaxed_force_constant_N_per_m": 878, "ligand's_intrinsic_charge_e": -0.46}, {"ligand": "Cl", "count": 2, "distances_Å": {"Mo–Cl": 2.246}, "bond_order": 0.85, "relaxed_force_constant_N_per_m": 282, "ligand's_intrinsic_charge_e": -0.33}], "angles_degrees": {"Cl–Mo–Cl": [111], "Cl–Mo–O": [110], "O–Mo–O": [107]}, "centre's_charge_e": {"intrinsic": 1.57, "Bader": 2.49}, "dipole_moment_D": 1.17, "highest_filled_level_eV": -9.98, "orbital_gap_eV": 6.18, "zero_point_energy_kJ_per_mol": 24.6, "entropy_at_298_K_J_per_mol_K": 338, "strongest_harmonic_infrared_bands_[cm⁻¹,km/mol]": [[243, 3], [447, 30], [462, 118], [1036, 182], [1073, 121]], "atoms_Å": "Mo 0.000 0.000 0.000; O -0.266 -1.165 -1.152; O -1.480 0.655 0.369; Cl 0.886 -0.942 1.836; Cl 1.343 1.594 -0.836"}}, {"species": "H2", "name": "hydrogen", "formula": "H2", "smiles": "[H][H]", "spin": "singlet"}, {"species": "MoO2HCl", "name": "chlorohydridodioxomolybdenum", "formula": "HClMoO2", "spin": "singlet", "starts_relaxed": {"by the learned potential": 16, "by DFT, until clearly higher": 3}, "in_PBE0-D3(BJ)": {"bonds_to_the_centre": [{"ligand": "O", "count": 2, "distances_Å": {"Mo–O": 1.662}, "bond_order": 1.9, "relaxed_force_constant_N_per_m": 875, "ligand's_intrinsic_charge_e": -0.47}, {"ligand": "H", "count": 1, "distances_Å": {"Mo–H": 1.708}, "bond_order": 0.77, "relaxed_force_constant_N_per_m": 221, "ligand's_intrinsic_charge_e": -0.22}, {"ligand": "Cl", "count": 1, "distances_Å": {"Mo–Cl": 2.247}, "bond_order": 0.85, "relaxed_force_constant_N_per_m": 279, "ligand's_intrinsic_charge_e": -0.35}], "angles_degrees": {"Cl–Mo–H": [111], "Cl–Mo–O": [114], "H–Mo–O": [104], "O–Mo–O": [108]}, "centre's_charge_e": {"intrinsic": 1.51, "Bader": 2.37}, "dipole_moment_D": 1.52, "highest_filled_level_eV": -9.89, "orbital_gap_eV": 6.08, "zero_point_energy_kJ_per_mol": 38.8, "entropy_at_298_K_J_per_mol_K": 315, "strongest_harmonic_infrared_bands_[cm⁻¹,km/mol]": [[446, 40], [615, 30], [1037, 204], [1076, 106], [1954, 87]], "atoms_Å": "Mo 0.000 0.000 0.000; O 0.552 -1.567 0.055; O 0.205 0.573 -1.546; H 1.135 0.879 0.925; Cl -2.080 0.265 0.806"}}, {"species": "HCl", "name": "hydrogen chloride", "formula": "HCl", "smiles": "Cl", "spin": "singlet"}], "run_times": ["search over shapes, conformers and spins, with the learned potential OrbMol-v2, 4 runs (2 to 5 atoms): 9 to 28 s each on 4 vCPUs (AMD EPYC).", "PBE0-D3(BJ) relaxations and vibrations, in the DFT code, 4 runs (2 to 5 atoms): 3 to 180 s each on 4 vCPUs (AMD EPYC).", "single points in four functionals, with PBE0's charges and bond orders, in the DFT code, 5 runs (2 to 7 atoms): 8 to 67 s each on 4 vCPUs (AMD EPYC).", "PBE0 single points without and with spin–orbit coupling, in the DFT code, 5 runs (2 to 7 atoms): 3 to 8 s each on 4 vCPUs (AMD EPYC).", "CCSD(T) in a triple-zeta basis, and MP2 in a quadruple-zeta one, in the DFT code, 3 runs (5 to 7 atoms): 15 to 40 s each on 8 vCPUs (AMD EPYC).", "CCSD(T) in a triple-zeta basis, and MP2 in a quadruple-zeta one, in the DFT code, 2 runs (2 atoms): 3 s each on 4 vCPUs (AMD EPYC).", "search for the saddle point, with the learned potential OrbMol-v2 (7 atoms): 93 s on 4 vCPUs (AMD EPYC).", "PBE0-D3(BJ) saddle search and vibrations, in the DFT code (7 atoms): 313 s on 4 vCPUs (AMD EPYC)."]}